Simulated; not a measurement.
{"formula": "Sb4SiTe7", "space_group": "P-3m1", "property": "Seebeck coefficient against doping and temperature", "of": {"carriers": "electrons"}, "method": {"name": "Boltzmann equation at a constant relaxation time, on r²SCAN's bands with spin–orbit coupling and without rVV10", "program": "The DFT code and BoltzTraP2 26.3.1", "known_error": "In our tests on six undoped semimetals at 300 K, it had the wrong sign in four, and missed the measured coefficients by 9 to 177 μV/K. In later tests with the DFT code on ScAs and WSi₂, whose bands overlap by over 1 eV, it had the right signs, and missed their small coefficients by up to 7 μV/K. In our tests on 18 doped crystals with gaps under 1 eV in r²SCAN, it missed 76 measured coefficients by 24 μV/K in the median, and nine in ten by under 100. Our checks add no k-points between the lines that a note describes, so a value can occasionally be off by several times what they show, above all where many bands cross near an edge, as in a supercell."}, "notes": ["The undoped values hang on the gap, and the coefficient above all on the assumption that electrons and holes have the same relaxation time.", "Each mass is that of one parabolic band with as many electrons and the same conductivity or Seebeck coefficient. Those are of the electrons alone, and count the undoped crystal's own among them.", "The values without an axis are for grains of all orientations side by side.", "While one sign of carrier conducts, the coefficient depends on how the relaxation time changes with energy, and not on its length. The second set of values has scattering in proportion to the density of states, which in doped crystals missed measurements by more, nearly always falling short, and sometimes had the wrong sign.", "The highest power factor is sought among the dopings of 10¹⁷ to 10²¹ per cm³ that give the coefficient the carriers' own sign, and leave the Fermi level within 0.5 eV of the gap.", "Doping only moves the Fermi level in the static crystal's bands, which is crude at 10²¹ per cm³. Phonon drag and polarons are left out, and whether the crystal can be so doped or so heated isn't calculated.", "The remaining notes are on the crystal's structure and ground state.", "Without spin–orbit coupling, a narrow gap in r²SCAN+rVV10 of a compound of Sb, Te, Hg or Tl can be too wide as well as too narrow.", "With spin–orbit coupling a gap in r²SCAN+rVV10 is usually too narrow, so it needn't be nearer the real one than the gap without."], "caution": "Some of these results are doubtful; see the notes after them.", "structure": {"cell": {"a": 4.247, "c": 24.018}, "sites": [["Sb", "2d", "1/3", "2/3", 0.1505], ["Sb", "2d", "1/3", "2/3", 0.417], ["Si", "1a", 0, 0, 0], ["Te", "1b", 0, 0, 0.5], ["Te", "2c", 0, 0, 0.222], ["Te", "2d", "1/3", "2/3", 0.6544], ["Te", "2d", "1/3", "2/3", 0.9339]], "relaxed_in": "r²SCAN+rVV10", "starting_structure": "a calculated one from the Alexandria database"}, "values": {"net_doping_per_cm3": [1e+18, 1e+19, 1e+20, 1e+21], "seebeck_coefficient_microvolt_per_K": {"300 K": [-22, -138, -66, -43], "600 K": [73, -11, -133, -76], "900 K": [null, null, null, -104]}, "seebeck_coefficient_with_scattering_by_density_of_states_microvolt_per_K": {"300 K": [31, -5, -4, 8], "600 K": [20, 18, -5, 10], "900 K": [15, 14, 3, null]}, "seebeck_coefficient_by_axis_microvolt_per_K": {"a": {"300 K": [-24, -140, -66, -35], "600 K": [49, -31, -132, null], "900 K": [34, 12, -126, null]}, "c": {"300 K": [null, -112, null, null], "600 K": [240, null, null, null], "900 K": [null, null, null, null]}}, "conductivity_over_relaxation_time_1e18_per_ohm_m_s": {"300 K": [0.52, 1.3, 6.9, null], "600 K": [2.3, 2.3, 6.5, null], "900 K": [5.5, 5.5, 7.2, null]}, "conductivity_over_relaxation_time_by_axis_1e18_per_ohm_m_s": {"a": {"300 K": [0.73, 1.9, 9.8, 61], "600 K": [3.0, 3.1, 9.2, null], "900 K": [7.1, 7.1, 9.8, null]}, "c": {"300 K": [null, 0.31, 0.93, null], "600 K": [0.87, 0.72, null, null], "900 K": [null, null, null, null]}}, "undoped_seebeck_coefficient_microvolt_per_K": {"300 K": 48, "600 K": 82, "900 K": null}, "undoped_seebeck_coefficient_with_scattering_by_density_of_states_microvolt_per_K": {"300 K": 35, "600 K": 21, "900 K": 15}, "undoped_seebeck_coefficient_by_axis_microvolt_per_K": {"a": {"300 K": 45, "600 K": 58, "900 K": 37}, "c": {"300 K": null, "600 K": 246, "900 K": null}}, "undoped_conductivity_over_relaxation_time_1e18_per_ohm_m_s": {"300 K": 0.52, "600 K": 2.3, "900 K": 5.5}, "undoped_conductivity_over_relaxation_time_by_axis_1e18_per_ohm_m_s": {"a": {"300 K": 0.73, "600 K": 3.1, "900 K": 7.1}, "c": {"300 K": null, "600 K": 0.9, "900 K": null}}, "undoped_carriers_of_each_sign_per_cm3": {"300 K": 1.3e+18, "600 K": 1.1e+19, "900 K": 3.8e+19}, "fermi_level_above_the_conduction_band_bottom_eV": {"300 K": [0.0, 0.06, 0.18, 0.45], "600 K": [0.0, 0.02, 0.15, 0.43], "900 K": [0.01, 0.02, 0.11, 0.39]}, "conductivity_mass_in_electron_masses": {"300 K": [0.18, 0.22, 0.41, null], "600 K": [0.32, 0.33, 0.44, null], "900 K": [0.44, 0.45, 0.5, null]}, "seebeck_mass_in_electron_masses": {"300 K": [0.24, 0.29, 0.49, 1.4], "600 K": [0.42, 0.44, 0.61, 1.3], "900 K": [null, null, null, 1.3]}, "highest_power_factor_over_relaxation_time_1e10_W_per_m_K2_s": {"300 K": null, "600 K": null, "900 K": null}, "doping_at_that_power_factor_per_cm3": {"300 K": null, "600 K": null, "900 K": null}, "seebeck_coefficient_at_that_power_factor_microvolt_per_K": {"300 K": null, "600 K": null, "900 K": null}, "with_a_coefficient_of_at_least_100_microvolt_per_K": {"highest_power_factor_over_relaxation_time_1e10_W_per_m_K2_s": {"300 K": null, "600 K": null}, "doping_at_that_power_factor_per_cm3": {"300 K": null, "600 K": null}, "seebeck_coefficient_at_that_power_factor_microvolt_per_K": {"300 K": null, "600 K": null}}, "gap_of_these_bands_eV": 0.01}, "ground_state": {"method": "r²SCAN+rVV10", "program": "dft", "energy_above_hull_meV_per_atom": 62, "magnetic_order": "none"}, "notes_on_the_results": {"notes": ["The undoped crystal's own electrons and holes change the coefficient by 10 μV/K or more up to 10¹⁹ per cm³ at 300 K, up to 10¹⁹ at 600 K and up to 10²⁰ at 900 K, and the second set's often at heavier doping and lower temperature too. Those values, of which some even have their sign reversed, hang on the gap, and on giving electrons and holes the same relaxation time. r²SCAN usually makes a gap too narrow. HSE06 gives these bands a gap of 0.08 eV.", "The bands have next to no gap or overlap, against a gap of 0.24 eV without spin–orbit coupling. A narrow gap or an overlap can change much with the method, and these results with it.", "The sums count the calculated bands' states within 1.2 eV of the band edges, with BoltzTraP2's limit on the Fermi function's argument (fd._FD_XMAX) set to 60. For the second set, our script finds the mean squared velocity at each energy in bins of 0.005 meV, on up to eight randomly shifted k-meshes.", "BoltzTraP2 interpolated the bands from 874 k-points that symmetry leaves distinct, and misses further points near the edges by about 1 meV. The crystal's lattice planes lie up to 24.0 Å apart, so each k-point near a band edge was put on a line of 16 across the zone, at right angles to those planes. As a check, the sums were repeated with lines of half as many, and with a Fourier series that is smoother from one line to the next, and on a coarser mesh of the interpolated bands, each time with other random shifts. That changes the given tables of Seebeck coefficients and conductivities by 5% or less, with a coefficient's size taken as at least 86 μV/K and at most 500. Any that it changes by over 5%, or doesn't give, is null, as is an axis's coefficient wherever its conductivity is. So is any mass or power factor that rests on one, or itself changes by over 10%, or whose best doping isn't settled."]}, "run_times": {"this_property": ["r²SCAN single point (12 atoms, 27 k-points): 6 s on 4 vCPUs (Intel Xeon 6975P-C).", "r²SCAN single point (12 atoms, 144 k-points): 9 s on 16 vCPUs (AMD EPYC).", "r²SCAN single point with band energies, 4 runs (12 atoms, 144 k-points): from 14 s (bands at 9 k-points) to 27 s (bands at 72 k-points) on 4 vCPUs, summing to 85 s.", "r²SCAN single point with band energies (12 atoms, 144 k-points, bands at 7 k-points): 3 s on one H100 GPU.", "r²SCAN+SOC single point with band energies (12 atoms, 98 k-points, bands at 19 k-points): 55 s on 4 vCPUs (Intel Xeon 6975P-C).", "r²SCAN+SOC single point with band energies, 4 runs (12 atoms, 98 k-points): from 1.8 min (bands at 184 k-points) to 4.2 min (bands at 185 k-points) on 16 vCPUs (Intel Xeon), summing to 11 min.", "r²SCAN+SOC single point with band energies, 3 runs (12 atoms, 98 k-points): from 16 s (bands at 10 k-points) to 52 s (bands at 79 k-points) on 16 vCPUs (AMD EPYC), summing to 1.9 min.", "BoltzTraP2, band interpolation and Boltzmann transport, 4 runs (12 atoms, 14 bands): from 23 s (442 irreducible k-points) to 58 s (874 irreducible k-points) on 4 vCPUs (AMD EPYC), summing to 3.0 min.", "Together these used 3.7 vCPU-hours and 3 s of an H100."]}}